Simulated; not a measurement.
{"formula": "In2TeSe2", "space_group": "I4_1md", "property": "self-trapping of a carrier as a small polaron", "of": {"carrier": "electron"}, "method": {"name": "r²SCAN+rVV10 supercell at one k-point, searched from several distortions in PBEsol, with the carrier's self-interaction avoided by taking its energy from an orbital of the distorted, neutral cell and its forces from a run with a twentieth of it, and corrected for the cell's size", "program": "VASP 6.6.1, with our DFT code for the permittivities, and pydefect 0.10.1 for the correction", "known_error": "In 34 cases in oxides and halides, of which only three were free holes, it agreed with measurement on whether a carrier traps itself."}, "notes": ["The supercell has 50 atoms, and its images lie 11.4 Å apart. In that cell, at one mean-value k-point, away from Γ, VASP relaxed two starting distortions with PBEsol, and then with r²SCAN+rVV10 the lowest that stayed localised. In r²SCAN+rVV10, at that k-point, the undistorted cell's lowest empty orbital is 51% on In, 29% on Se and 20% on Te, counting only what lies within spheres about the atoms, which would miss much of it if it is s-like. The electron's level is the energy of the lowest empty orbital of the distorted, neutral cell.", "A starting distortion around a single atom was calculated for In, and for no other element.", "The values leave out spin–orbit coupling.", "The remaining notes are on the crystal's structure and ground state.", "The gap in r²SCAN+rVV10 is typically 20 to 30% too narrow, by our tests.", "With spin–orbit coupling a gap in r²SCAN+rVV10 is usually too narrow, so it needn't be nearer the real one than the gap without."], "structure": {"cell": {"a": 7.698, "c": 11.441}, "sites": [["In", "8b", 0, 0.2301, 0], ["Te", "4a", 0, 0, 0.5944], ["Se", "8b", 0, 0.2458, 0.2265]], "relaxed_in": "r²SCAN+rVV10", "starting_structure": "a calculated one, made by putting other elements into a structure from the Materials Project or the Crystallography Open Database and relaxing it with the learned potential PET-OMat"}, "values": {"trapping_energy_eV": 0.0}, "ground_state": {"method": "r²SCAN+rVV10", "program": "our DFT code", "energy_above_hull_meV_per_atom": 9, "magnetic_order": "none"}, "notes_on_the_results": {"notes": ["A localised electron is only metastable, and costs 0.25 eV more than a free one at the conduction-band bottom. So the trapping energy is given as 0. Its level lies 0.54 eV below that edge, and the distortion costs 0.79 eV.", "34% of its orbital is on one In, with 24% on one Te and 29% in all on three Se nearby. The In's 3 bonds to Se, of 2.60 to 2.66 Å, lengthen by between 0.15 and 0.18 Å, and its bond to Te, of 2.74 Å, lengthens by 0.31 Å. At one Te, the angle between its two bonds closes from 99° to 90°.", "These energies already include pydefect's correction for the cell's small size, mostly for the ions' polarisation beyond it. It lowers the electron's energy by 0.10 eV and deepens its level by 0.19 eV, but those parts depend on the supercell, and only the totals belong to the crystal. The correction uses a high-frequency permittivity of 5.7 to 6.1 by axis, and a static permittivity of 7.5 to 9.4 by axis."]}, "run_times": {"this_property": ["Our DFT code, r²SCAN single point, 2 runs (10 atoms): 5 s (3×3×3 k-mesh) and 22 s (5×5×5 k-mesh) on 4 vCPUs.", "Our DFT code, r²SCAN single point with band energies (10 atoms, 3×3×3 k-mesh, bands at 42 k-points): 10 s on 16 vCPUs (Intel Xeon).", "Our DFT code, r²SCAN single point with band energies (10 atoms, 3×3×3 k-mesh, bands at 3 k-points): 6 s on 4 vCPUs (AMD EPYC 9R45).", "Our DFT code, r²SCAN DFPT Γ-point phonons, permittivity and Born charges with their ground state (10 atoms, 75 k-points, further k-points of its own for the field's response): 46 s on 16 vCPUs (AMD EPYC).", "pydefect, finite-size charge corrections, 3 runs: 4 to 5 s each on 4 vCPUs (AMD EPYC), summing to 13 s."]}}